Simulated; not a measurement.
{"formula": "CaLa2BiO6", "space_group": "R3", "property": "orbital make-up of the electronic states", "method": {"name": "r²SCAN, with Löwdin's projections of the states", "program": "our DFT code", "known_error": "In our tests on 61 crystals, our DFT code and VASP agreed within 0.05 eV on a centre and 1 point on a share nine times in ten, but another choice of orbitals often changes a share by 10 to 60% of itself, and typically moves a centre by 0.1 eV, or by 0.3 for an early metal's d and 0.7 for a metal's p."}, "notes": ["Our DFT code projects the states on free atoms' orbitals, made orthogonal by Löwdin's method, and our own script averages over energy, so counts and shares are approximate.", "A shell's centre is the mean energy of the middle 80% of its filled states, over all its element's atoms, and its marks are the means around their 10% and 90% points. Its count includes its share of the bonds, so a formally empty shell has one too.", "What a shell has below the lowest energy that is counted, as in the 2s bands of N, O and F, is left out, so its count can be short.", "Energies are from the valence-band top, and states are counted down to −12 eV, or −17 for Bi 6s. A shell may have gaps between its marks, so its centre is a mean and needn't be a level. Weight in a distant band can pull a mark far out, and the centre too.", "The shares of the highest filled and the lowest empty state are means over any states that are degenerate with them. Those within 0.3 eV can differ, since a flatter band nearby can outweigh that state.", "The rest of the states lies in shells that aren't named, such as most elements' outer s, or in no orbital, as between the atoms. Most metals' empty p shells aren't projected on, so their neighbours' counts and shares take in part of that weight.", "The empty d shell of Ca is projected on for the shares, and not for the counts.", "The d shells of Ca and La are wide enough to take in part of the neighbours' states, so their weight in the filled states can be too high.", "The f shell of La is empty in the free atom, so its count is mixed in from other states, and its weight in the filled states depends much on the projection.", "r²SCAN puts the empty f levels of La too low, so their share of the lowest empty states can be too high.", "These states are calculated without spin–orbit coupling, which would split Bi 6p.", "The remaining notes are on the crystal's structure and ground state.", "r²SCAN can choose the wrong magnetic order, or give one to a crystal that really has none."], "caution": "The crystal's structure or ground state is in some doubt; see the notes after the results.", "structure": {"cell": {"a": 6.061, "c": 15.104}, "sites": [["Ca", "3a", 0, 0, 0], ["La", "3a", 0, 0, 0.2275], ["La", "3a", 0, 0, 0.7276], ["Bi", "3a", 0, 0, 0.5043], ["O", "9b", 0.0239, 0.7328, 0.6024], ["O", "9b", 0.0293, 0.3048, 0.1062]], "relaxed_in": "r²SCAN", "starting_structure": "a calculated one from the Alexandria database"}, "values": {"filled_shells": {"La 5d": {"electrons_per_atom": 1.2, "centre_eV": -3.15, "lower_mark_eV": -4.6, "upper_mark_eV": -2.0}, "La 4f": {"electrons_per_atom": 0.2, "centre_eV": -2.32, "lower_mark_eV": -3.8, "upper_mark_eV": -1.4}, "Bi 6s": {"electrons_per_atom": 1.5, "centre_eV": -8.7, "lower_mark_eV": -10.0, "upper_mark_eV": -0.3}, "Bi 6p": {"electrons_per_atom": 1.2, "centre_eV": -4.42, "lower_mark_eV": -4.8, "upper_mark_eV": -3.4}, "O 2p": {"electrons_per_atom": 4.9, "centre_eV": -2.6, "lower_mark_eV": -4.3, "upper_mark_eV": -1.6}}, "shares_within_0.3_eV_of_the_valence_band_top_percent": {"O 2p": 63, "Bi 6s": 23, "La 5d": 4, "Ca 3d": 2, "La 4f": 2, "Bi 6p": 1, "the rest": 5}, "shares_within_0.3_eV_of_the_conduction_band_bottom_percent": {"O 2p": 61, "Bi 6s": 23, "La 5d": 5, "Ca 3d": 3, "La 4f": 2, "Bi 6p": 1, "the rest": 5}, "shares_of_the_highest_filled_state_percent": {"O 2p": 64, "Bi 6s": 24, "La 5d": 3, "Ca 3d": 3, "La 4f": 2, "Bi 6p": 1, "the rest": 3}, "shares_of_the_lowest_empty_state_percent": {"O 2p": 62, "Bi 6s": 20, "La 5d": 4, "La 4f": 3, "Ca 3d": 1, "Bi 6p": 1, "the rest": 10}}, "ground_state": {"method": "r²SCAN", "program": "our DFT code", "energy_above_hull_meV_per_atom": 97, "magnetic_order": "antiferromagnetic", "kind_of_order_is_decided_in_this_method": false}, "notes_on_the_results": {"notes": ["The remaining notes are on the crystal's structure and ground state.", "The magnetic order is undecided, since the lowest states are too close to rank with confidence.", "The gap depends on the order: in r²SCAN and on the same k-points, another state, with a net moment of 1.0 μB per formula unit, has a gap that is 0.27 eV narrower.", "Where a spin is spread over several atoms, as here, the gap in r²SCAN was typically about half of HSE06's in our tests.", "By the formula's charges, its Bi has a partly filled s shell, so in the real crystal those ions may split into two valences, and have no moments. In our tests the lowest forms of BaBiO₃, SrBiO₃ and BiO₂ had two Bi sites and no moments."]}, "run_times": {"this_property": ["Our DFT code, r²SCAN single point with density of states, 2 runs (20 atoms, 6×6×6 k-mesh, 11×11×11 k-mesh for the density of states, spin-polarised): 4.3 to 5.0 min each on 16 vCPUs (AMD EPYC).", "Of these, the runs added for the analysis of the shells (methods run: r²SCAN) used 69 vCPU-minutes.", "Of these, the runs added for the analysis of the band edges (methods run: r²SCAN) used 79 vCPU-minutes.", "A calculation may also rest on runs that weren't added for it."]}}